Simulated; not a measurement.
{"formula": "Sc3Pd2Si4", "space_group": "C2/m", "property": "optical response and colour of a metal", "method": {"name": "r²SCAN", "program": "dft", "known_error": "In our tests on 21 metals, its reflectance near 633 nm missed the measured one by 4 percentage points in the median, but by 19 to 28 in copper, TiN and AuAl₂, and in an earlier test by 38 in VN."}, "notes": ["The spectrum is that of independent particles, without local fields or spin–orbit coupling. The free electrons' damping isn't calculated, but taken as 0.1 eV. The transitions between bands are smeared by 0.1 eV, and their lifetimes, which would smooth peaks and dips, are left out.", "A reflectance is a flat surface's at normal incidence, and the colour is that of its mirror reflection in daylight. They and ε are means over polarisations. The film is free-standing and has that mean ε, and the sunlight is AM1.5G. The sphere is far smaller than the wavelength, and a value for a range is a mean over photon energy.", "The lowest plasmon is taken as the first energy at which ε₁ rises through zero with an ε₂ under 2, or under 5 if that zero is sharp. The strongest peak of energy loss can lie far higher. Over 8 eV ε₁ often grazes zero, so the plasmon can be many eV wide, and another zero could have counted. Its energy hasn't been tested against measurement."], "structure": {"cell": {"a": 10.244, "b": 4.008, "c": 7.79, "beta": 109.06}, "sites": [["Sc", "2a", 0, 0, 0], ["Sc", "4i", 0.3761, 0, 0.3049], ["Pd", "4i", 0.3178, 0, 0.6501], ["Si", "4i", 0.0756, 0, 0.4099], ["Si", "4i", 0.2816, 0, 0.9369]], "relaxed_in": "r²SCAN", "starting_structure": "a calculated one from the Open Quantum Materials Database"}, "values": {"unscreened_plasma_energy_of_free_electrons_eV": 3.16, "least_unscreened_plasma_energy_over_polarisations_eV": 2.22, "polarisation_of_plasmon_and_onset": "in the direction in which the crystal conducts best", "lowest_plasmon_eV": 16.79, "interband_onset_eV": null, "reflectance_percent": {"450 nm": 46, "550 nm": 51, "633 nm": 52, "650 nm": 52}, "permittivity_at_633_nm": {"ε1": 3.9, "ε2": 20}, "interband_ε2": {"0.5 eV": 51, "0.75 eV": 34, "1 eV": 28, "1.25 eV": 24, "1.5 eV": 21, "2 eV": 20, "3 eV": 13, "5 eV": 9.2}, "colour_CIELAB": {"L*": 76, "a*": 0, "b*": 5, "C*": 5}, "sunlight_absorbed_by_an_opaque_piece_percent": 47, "daylight_through_a_10_nm_film_percent": 25, "width_of_hyperbolic_range_eV": 0.0, "absorption_of_a_small_sphere_in_water_um2_per_um3": {"400 to 700 nm": 16, "700 to 1350 nm": 5.4}, "mean_interband_ε2_from_800_to_2500_nm": 30}, "ground_state": {"method": "r²SCAN", "program": "dft", "energy_above_hull_meV_per_atom": 45, "magnetic_order": "none"}, "notes_on_the_results": {"notes": ["The free electrons' plasma energy is 3.16 eV (3.5 along b, 3.5 along a and 2.2 perpendicular to the ab plane). The plasmon is given for light polarised in the direction in which the crystal conducts best. That polarisation's ε₁ first rises through zero at 1.80 eV, but with an ε₂ of 19 that is too damped to count as a plasmon. The lowest zero that is sharp, or has little loss, is the plasmon at 16.79 eV.", "For light polarised in the direction in which the crystal conducts best, the ε₂ of the transitions between bands is already over 1 at 0.3 eV, the lowest energy that is looked at, so no onset is given. A clear window, in which it stays under 1 just above the plasmon, is looked for only where the plasmon lies under 5 eV.", "At 633 nm, by axis, ε is −0.66 + 16i nearly perpendicular to the bc plane, 0.49 + 18i along b and 12 + 27i at 9° from c. Depending on the polarisation, the reflectance runs from 50 to 55%, a contrast of 5 points.", "The absorption of a small sphere of it in water has no strong, clear peak between 0.5 and 5 eV, but rises to 48 μm² per μm³ by 5 eV. The sphere's plasmon needs ε₁ near −3.5 and a small ε₂.", "From 0.62 eV to 3.95 eV, ε₁ is negative for one polarisation and positive for another, and that is the widest of several such stretches. But to count as hyperbolic it has to be larger in size than ε₂ in both, and no such range is 0.05 eV wide. Within that stretch it comes nearest at 1.24 eV, where ε is −5.9 + 25i perpendicular to the bc plane and 15 + 19i along c."]}, "run_times": {"this_property": ["r²SCAN single point with independent-particle optics (9 atoms, 480 k-points, 240-point k-mesh for the optics, 115 bands, k·p interpolation between the k-points): 46 s on 16 vCPUs (AMD EPYC)."]}}